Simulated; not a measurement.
{"formula": "Cs2HgI4", "space_group": "P2_1/m", "property": "dielectric response", "method": {"name": "r²SCAN perturbation theory for the field, and r²SCAN+rVV10 finite displacements for the vibrations, at 0 K", "program": "dft", "known_error": "In our tests against measurements, in r²SCAN, electronic permittivities of main-group and closed-shell compounds were typically 4% too high (65 crystals)."}, "notes": ["The indices and the reflectance, at normal incidence, hold well below the gap and above the vibrations, and the polarisability is by Clausius and Mossotti's relation. A single permittivity is a mean over directions, and the single index and the reflectance follow from the mean electronic permittivity. The principal indices are listed lowest first, and the birefringence is their spread.", "Tensors have x along a and y in the plane of a and b, and a Born tensor is that of the atom at its site's listed position, with a row for each direction of the field. An element's sites are numbered in the structure's order.", "The listed frequencies are harmonic, at Γ and transverse, with each degenerate set given once. Stability away from Γ wasn't calculated.", "The values leave out spin–orbit coupling.", "The remaining notes are on the crystal's structure and ground state.", "A measured crystal that otherwise matches it is reported with a distortion to a lower symmetry, which the calculated one lacks.", "The gap of a halide in r²SCAN+rVV10 is typically 25 to 35% too narrow, by our tests.", "With spin–orbit coupling a gap in r²SCAN+rVV10 is usually too narrow, so it needn't be nearer the real one than the gap without."], "caution": "Some of these results are doubtful; see the notes after them.", "values": {"static_permittivity": null, "electronic_permittivity": 3.58, "ionic_permittivity": null, "refractive_index": 1.89, "principal_refractive_indices": [1.857, 1.888, 1.931], "birefringence": 0.074, "reflectance_below_the_gap": 0.095, "electronic_polarisability_Å3_per_formula_unit": 36.5, "static_permittivity_tensor": null, "electronic_permittivity_tensor": [[3.5, 0, 0.06], [0, 3.73, 0], [0.06, 0, 3.52]], "born_charges_e": [{"site": "Cs1", "mean": 1.23, "tensor": [[1.33, 0, 0.07], [0, 1.18, 0], [0.02, 0, 1.18]]}, {"site": "Cs2", "mean": 1.38, "tensor": [[1.3, 0, -0.01], [0, 1.29, 0], [0.04, 0, 1.55]]}, {"site": "Hg", "mean": 2.11, "tensor": [[2.06, 0, 0.17], [0, 2.22, 0], [0.11, 0, 2.05]]}, {"site": "I1", "mean": -1.18, "tensor": [[-1.53, 0, -0.51], [0, -0.85, 0], [-0.46, 0, -1.15]]}, {"site": "I2", "mean": -1.21, "tensor": [[-0.98, 0, 0.18], [0, -0.84, 0], [0.2, 0, -1.8]]}, {"site": "I3", "mean": -1.17, "tensor": [[-1.09, 0.18, 0.06], [0.48, -1.5, -0.17], [0.05, -0.06, -0.92]]}], "infrared_active_frequencies_cm-1": [14, 25, 31, 34, 35, 40, 43, 45, 48, 56, 62, 63, 66, 76, 115, 119, 128, 135], "permittivity_that_each_adds": null, "other_optical_frequencies_cm-1": [16, 16, 22, 25, 27, 33, 34, 39, 40, 41, 46, 54, 57, 58, 63, 66, 75, 112, 119, 129, 133], "highest_polar_longitudinal_frequency_cm-1": 143}, "structure": {"cell": {"a": 7.736, "b": 8.291, "c": 10.994, "beta": 110.5}, "sites": [["Cs", "2e", 0.1578, 0.25, 0.4643], ["Cs", "2e", 0.7075, 0.25, 0.9084], ["Hg", "2e", 0.5906, 0.25, 0.2779], ["I", "2e", 0.2143, 0.25, 0.1364], ["I", "2e", 0.6907, 0.25, 0.5531], ["I", "4f", 0.235, 0.0169, 0.7863]], "relaxed_in": "r²SCAN+rVV10", "starting_structure": "a measured one from the Crystallography Open Database"}, "ground_state": {"method": "r²SCAN+rVV10", "program": "dft", "energy_above_hull_meV_per_atom": 0, "magnetic_order": "none"}, "notes_on_the_results": {"notes": ["The static permittivity is too unsure to count as a result. A polar vibration, at 14 cm⁻¹, is too near zero to tell whether the crystal would distort, since for such a vibration a real frequency under 20 cm⁻¹ can't be told from an imaginary one. As calculated, the static permittivity would be 16.8 along b, and from 6.04 to 6.27 in the plane of a and c, with a mean of 9.70. The polar vibrations' mean frequency, weighted by what each adds and taken over inverse squares, is only roughly 18 cm⁻¹.", "The lowest optical vibration's kinetic energy is 68% I and 29% Cs, and the highest one's 67% I and 32% Hg.", "The structure's symmetry forbids piezoelectricity.", "The remaining notes are on the crystal's structure and ground state.", "Its volume ends 7% smaller than in the measured structure from which it began, which is beyond the usual error.", "The crystal's relaxation began in space group P2_1 with 14 atoms in the primitive cell, and ended within 0.03 Å of the higher symmetry of space group P2_1/m."]}, "run_times": {"this_property": ["r²SCAN+rVV10 finite-difference Γ-point phonons with their ground state (14 atoms, 24 k-points): 13 s on one H100 GPU.", "r²SCAN DFPT permittivity and Born charges with their ground state (14 atoms, 24 k-points, further k-points of its own for the field's response): 12 min on 4 vCPUs (Intel Xeon Platinum 8488C).", "Together these used 49 vCPU-minutes and 13 s of an H100."]}}